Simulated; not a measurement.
{"formula": "Ca8MgAg2", "space_group": "Immm", "property": "electric field gradients and quadrupole couplings", "method": {"name": "r²SCAN", "program": "dft", "known_error": "In our tests on 74 crystals, none a known magnet or with a U, 83 quadrupole couplings lay typically 10% from the measured ones, but small ones can be far off, and in four salts with nearly degenerate d orbitals Fe's Mössbauer splittings were mostly 1.6 to 3 times too large."}, "notes": ["The gradients are those of the magnetic state, whose order, uneven filling of the orbitals or slight distortion can give a site a gradient or an asymmetry that the structure's symmetry forbids."], "caution": "Some of these results are doubtful; see the notes after them.", "structure": {"cell": {"a": 4.121, "b": 9.708, "c": 19.643}, "sites": [["Ca", "4g", 0, 0.2983, 0], ["Ca", "4i", 0, 0, 0.1366], ["Ca", "8l", 0, 0.1877, 0.3264], ["Mg", "2b", 0, 0.5, 0.5], ["Ag", "4j", 0.5, 0, 0.2518]], "relaxed_in": "r²SCAN", "starting_structure": "a calculated one from the Alexandria database"}, "values": {"sites": null}, "ground_state": {"method": "r²SCAN", "program": "dft", "energy_above_hull_meV_per_atom": 65, "magnetic_order": "ferromagnetic", "kind_of_order_is_decided_in_this_method": false}, "notes_on_the_results": {"notes": ["The gradients are for atoms at rest. Vzz is the tensor's principal value of largest size, in 10²¹ V/m², and η its asymmetry. C_Q is the size of eQVzz/h, for ²⁵Mg, which has spin 5/2 and Q = +199 mb (Stone, IAEA, INDC(NDS)-0833, 2021). A site's number counts its element's sites in the structure's order. None is given as a value, since a gradient at Mg didn't settle.", "The gradient at Mg didn't settle, since its Vzz of about −0.23 changes by 0.07 on a coarser mesh of k-points.", "Vzz at other sites: Ca1 −0.23, Ca2 +1.98, Ca3 +1.16, Ag −3.41. Vzz at Ca1 is unsure, since it changes much with the k-points.", "At another element's site that isn't called unsure, a coarser mesh of k-points may change the gradient by up to a quarter, or by 0.04 × 10²¹ V/m² where it is small.", "The remaining notes are on the crystal's structure and ground state.", "The magnetic order is undecided, since a rougher run with opposed spins, which are slight within the atomic spheres, ended near or below parallel spins and wasn't followed up. DFT often gives a metal weak moments that the real one lacks, so this one's may not be real."]}, "run_times": {"this_property": ["r²SCAN single point with electric field gradients, 2 runs (11 atoms, spin-polarised): 58 s (225 k-points) and 2.9 min (512 k-points) on 16 vCPUs (AMD EPYC)."]}}